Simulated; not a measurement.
{"formula": "Sr2TiVO6", "space_group": "C2/m", "property": "a calculation that gave no result", "of": {"calculation": "magnetocrystalline anisotropy", "settings": {"functional": "r2SCAN", "self-consistent": false}}, "method": {"name": "magnetocrystalline anisotropy, for the crystal as relaxed in r²SCAN+U (U = 1.4 eV on Ti and 1 eV on V)", "program": "dft"}, "notes": ["The remaining notes are on the crystal's structure and ground state.", "r²SCAN+U can choose the wrong magnetic order, or give one to a crystal that really has none.", "A U can give moments to a compound with one d electron that really has none, as it does the metal SrVO₃, and VO₂, whose ions really pair.", "With a U, an order of the d orbitals can distort a crystal far more than it really does."], "structure": {"cell": {"a": 9.515, "b": 5.499, "c": 5.451, "beta": 124.85}, "sites": [["Sr", "4i", 0.2503, 0, 0.7503], ["Ti", "2a", 0, 0, 0], ["V", "2d", 0, 0.5, 0.5], ["O", "4i", 0.2493, 0, 0.2552], ["O", "8j", 0.0031, 0.2519, 0.749]], "relaxed_in": "r²SCAN+U (U = 1.4 eV on Ti and 1 eV on V)", "starting_structure": "a calculated one from the Alexandria database"}, "ground_state": {"method": "r²SCAN+U", "program": "dft", "energy_above_hull_meV_per_atom": 9, "magnetic_order": "antiferromagnetic"}, "notes_on_the_results": {"notes": ["The anisotropy is not settled, since r²SCAN loses the gap that the crystal has in its ground state; and since the spins' response to spin–orbit coupling comes out unstable in second variation. The finest k-mesh has 196 points, with a smearing of 0.1 eV. An unstable response may be the method's fault, or the calculated collinear order may be no minimum.", "The remaining notes are on the crystal's structure and ground state.", "The crystal's structure is within 0.1 Å of space group Fm-3m.", "The crystal's relaxation began in space group Fm-3m with 10 atoms in the primitive cell, and didn't keep that symmetry."]}, "run_times": {"this_calculation": ["r²SCAN single point with force-theorem magnetic anisotropy, stopped by an error, 3 runs (20 atoms, 64 k-points, spin-polarised): 98 s to 3.3 min each on 16 vCPUs (AMD EPYC), summing to 7.3 min.", "r²SCAN single point, 2 runs (20 atoms, spin-polarised): 82 s (196 k-points) and 3.2 min (64 k-points) on 16 vCPUs (AMD EPYC).", "pymatgen, Ewald sums of magnetic dipoles: 1 s on 4 vCPUs (AMD EPYC).", "Together these used 3.2 vCPU-hours."]}}